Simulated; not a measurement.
{"material": "amorphous In₅₄Al₂₅W₁₂Zn₉ oxide", "nominal_atomic_percent": {"Al": 9.49, "In": 20.49, "O": 62.05, "W": 4.55, "Zn": 3.42}, "how_its_cells_were_made": "The learned potential PET-MAD-S 1.6 cooled 6 melts of about 100 atoms (starting temperature 3000 to 3600 K) at 67 to 78 K/ps, with its pressure corrected to DFT's, to 45% of their starting temperature, and then to 300 K in a few ps. VASP, in r²SCAN+rVV10 without spin, then relaxed each glass's atoms and volume at 0 K. Springs kept the hot anions from pairing. So fast a quench leaves more disorder than a real glass has, and the composition may really crystallise or unmix.", "cell": "Number 1 of 6. One cell's values scatter about the glass's.", "atoms_in_the_cell": {"Al": 9, "In": 21, "O": 63, "W": 5, "Zn": 3}, "structure": {"method": "A learned potential's quench, last relaxed in r²SCAN+rVV10 by our DFT code.", "cubic_cell_side_angstrom": 10.848, "positions_angstrom": {"Al": [[7.98, 0.01, 1.56], [8.06, 9.32, 4.57], [5.16, 0.82, 2.77], [5.6, 6.69, 4.33], [1.05, 6.22, 0.49], [8.64, 6.32, 4.13], [8.35, 2.59, 1.0], [0.61, 2.01, 1.44], [2.64, 1.79, 10.45]], "In": [[7.06, 3.41, 3.71], [4.16, 6.94, 1.01], [5.81, 8.99, 2.6], [3.24, 4.48, 9.41], [9.89, 1.56, 4.05], [1.84, 10.07, 1.68], [5.78, 1.08, 10.35], [0.19, 8.98, 4.78], [1.0, 6.24, 6.9], [9.75, 8.38, 1.71], [9.94, 0.58, 10.02], [3.92, 3.58, 1.74], [4.55, 6.81, 7.61], [8.99, 4.19, 6.53], [10.55, 3.74, 9.42], [5.55, 9.83, 5.97], [1.17, 2.27, 7.29], [10.61, 8.19, 9.27], [3.6, 9.3, 9.7], [2.35, 1.39, 4.12], [7.18, 5.71, 1.43]], "O": [[1.75, 5.32, 5.12], [1.13, 5.78, 2.27], [8.23, 5.95, 5.85], [3.36, 8.9, 0.91], [8.17, 4.0, 2.04], [7.12, 3.4, 10.69], [10.18, 1.89, 8.36], [6.48, 8.21, 4.67], [0.49, 10.29, 6.43], [2.76, 3.58, 3.66], [8.83, 6.69, 2.33], [4.69, 6.04, 5.66], [9.39, 10.57, 4.83], [6.27, 9.73, 9.69], [2.69, 5.71, 0.18], [5.14, 4.87, 8.52], [7.92, 9.48, 2.75], [0.14, 4.27, 7.26], [1.2, 0.66, 0.14], [2.1, 2.8, 1.06], [5.99, 2.41, 8.72], [0.11, 3.21, 2.81], [6.9, 5.65, 3.7], [4.19, 2.87, 10.57], [6.9, 5.87, 10.11], [4.56, 7.41, 3.07], [8.57, 2.83, 5.04], [8.4, 1.48, 2.48], [8.61, 4.42, 8.68], [1.87, 8.89, 8.59], [4.68, 7.5, 9.69], [3.44, 0.58, 2.56], [10.15, 7.27, 7.52], [3.81, 0.44, 10.09], [9.68, 9.93, 8.68], [1.81, 2.92, 9.23], [5.41, 0.95, 6.71], [0.55, 7.93, 0.33], [2.33, 0.54, 7.77], [10.06, 2.51, 0.37], [4.12, 8.98, 7.23], [5.53, 2.49, 2.56], [8.51, 8.0, 10.19], [1.67, 8.1, 5.98], [7.85, 1.07, 0.02], [5.49, 3.19, 5.15], [0.82, 2.2, 5.26], [9.23, 7.96, 4.63], [7.66, 9.56, 6.38], [0.67, 8.8, 2.83], [6.88, 3.84, 7.13], [3.01, 10.53, 5.33], [6.05, 10.83, 1.46], [10.81, 5.54, 10.22], [9.53, 10.23, 0.88], [3.54, 3.15, 6.93], [0.71, 0.8, 2.8], [2.69, 5.92, 8.0], [6.67, 7.48, 8.04], [5.14, 5.18, 1.48], [10.15, 5.24, 4.26], [5.75, 10.67, 4.07], [6.29, 7.76, 0.87]], "W": [[6.86, 4.26, 9.14], [2.23, 9.81, 6.89], [5.32, 2.69, 6.9], [0.87, 4.66, 3.61], [6.76, 8.01, 9.82]], "Zn": [[3.57, 4.52, 5.28], [9.34, 10.52, 6.92], [8.31, 7.57, 6.87]]}}, "density": {"method": "The volume that VASP's r²SCAN+rVV10 gave after the learned potential's quench.", "known_error": "It was 4% from the measured density (root mean square) in 45 oxide glasses and dense films.", "g_per_cm3": 6.21}, "thermal_conductivity": {"method": "Calculated by the harmonic theory of Allen and Feldman, in r²SCAN+rVV10 without spin, by our plane-wave PAW DFT code. That relaxed the cell's atoms again at its volume, to 0.003 eV/Å, and found its force constants by perturbation theory, at 500 eV and Γ. They were interpolated to 4×4×4 wavevectors, with the long-ranged forces of the Born charges. A mode's diffusivity sums its couplings to the others by the heat flux, and we gave that sum's delta function a Gaussian's standard deviation of 1.1 meV, which is four spacings of the lower half of the modes. The modes have Bose–Einstein statistics, and the structure is frozen at every temperature. Anharmonicity, the long free paths of sound waves, any electrons' heat and a film's interfaces are left out.", "known_error": "It usually reads low, and it failed its check on films. For about 55 bulk oxide glasses at room temperature, it gave a median 0.8 of the measured value, and 0.65 to 1.1 for eight in ten. About a quarter of those were measured as diffusivities, which we multiplied by our own heat capacities. For 19 oxide and nitride films the median was 0.8 too, but that range was 0.5 to 1.6, and it predicted the changes between one laboratory's films no better than assuming none. In–Zn and In–Ga–Zn oxides read 0.45 to 0.75, and no oxide of Hf or Zr could be checked. Other temperatures are nearly unchecked, and the cold values can be much lower still, as Si₃N₄'s was at 100 K.", "cautions": ["Some of these results are doubtful; see the notes after them."], "at_300_k_w_per_m_k": 0.729, "along_x_y_and_z_at_300_k_w_per_m_k": [0.713, 0.711, 0.762], "by_temperature_w_per_m_k": {"100 K": 0.403, "150 K": 0.527, "200 K": 0.617, "250 K": 0.682, "300 K": 0.729, "400 K": 0.788, "500 K": 0.822, "600 K": 0.842}, "notes_on_the_results": {"cautions": ["In this cell, some interpolated modes away from Γ are imaginary, and are left out."]}}, "dielectric_response": {"method": "Perturbation theory in r²SCAN+rVV10 by our DFT code, on a shifted 2×2×2 mesh, with the ions' part from the harmonic modes at Γ. One soft mode can dominate that part in a cell.", "known_error": "These weren't themselves checked against measurements. In 356 oxide cells both constants were a median 2% above those of a method in VASP, whose static constant erred by about 25% against measured oxides. That one was 1.6 to 1.8 times too high for five of nine films with much La or Zr, and only 0.4 to 0.6 of the four highest measured constants, those of Nb₂O₅, SrTa₂O₆, LaLuO₃ and a bismuth borate.", "electronic_dielectric_constant": 4.06, "static_dielectric_constant": 18.7, "mean_born_charges_e": {"Al": 2.94, "In": 3.34, "O": -2.1, "W": 5.73, "Zn": 2.23}}, "run_times": ["r²SCAN+rVV10 relaxation, perturbation theory with a field and Allen–Feldman sums in our DFT code (101 atoms): 637 s on 16 vCPUs (AMD EPYC)."]}